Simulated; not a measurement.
{"formula": "RuN2", "space_group": "Pnnm", "property": "pair of antisites", "of": {"defect": "N and Ru on each other's sites", "ends_as": "another defect, in which an exchanged atom lies far from the site that it was given", "charge": 0}, "method": {"name": "r²SCAN supercell, relaxed in a fixed cell", "program": "dft", "known_error": "It wasn't checked against measurement; in our tests larger cells changed it by up to 0.52 eV, and may change it by more where the two atoms aren't neighbours or leave their sites."}, "notes": ["Two nearby atoms of unlike elements, from among N and Ru, were exchanged in a supercell of 72 atoms that repeats every 9.5 Å, and all atoms were relaxed in the fixed cell."], "caution": "Some of these results are doubtful; see the notes after them.", "structure": {"cell": {"a": 4.065, "b": 4.889, "c": 2.71}, "sites": [["Ru", "2a", 0, 0, 0], ["N", "4g", 0.1218, 0.409, 0]], "relaxed_in": "r²SCAN", "starting_structure": "a calculated one from the Open Quantum Materials Database"}, "values": {"energy_to_exchange_two_nearby_atoms_eV": 3.63}, "ground_state": {"method": "r²SCAN", "program": "dft", "energy_above_hull_meV_per_atom": 270, "magnetic_order": "none"}, "notes_on_the_results": {"notes": ["The cheapest pair is N–Ru (2.06 Å), whose exchange takes 3.63 eV.", "The exchanged Ru ends 1.2 Å and the exchanged N ends 1.1 Å from the site that it was given, so the energy is that of what the swap turns into, and not of a plain pair of antisites. The distances that shorten by 0.4 Å or more, to under 3.6 Å, are 1 N–N from 2.10 to 1.27 Å, 1 N–Ru from 2.90 to 2.00 Å, 1 N–Ru from 2.71 to 2.04 Å, 1 Ru–Ru from 3.40 to 2.85 Å, 1 N–Ru from 2.90 to 2.18 Å, 1 N–Ru from 3.46 to 2.76 Å and 9 more, which may include new bonds. In all, 1 N and 1 Ru move by 1.1 to 1.2 Å.", "A learned potential (PET-OMat) gave DFT its first guess. It also pushed the atoms around this pair to look for other minima, and the lowest that it reached in that way led DFT to the form that counts. Also relaxed: N–Ru (2.06 Å) from its first guess, 0.38 eV higher. That comparison is only on the relaxation's coarser k-points. A further pair was relaxed only with that potential, which puts N–Ru (2.10 Å) higher, though it can misrank them."]}, "run_times": {"this_property": ["The learned potential PET-OMat, relaxations of a supercell with an antisite pair (72 atoms, 2 defect positions): 93 s on 16 vCPUs (AMD EPYC).", "r²SCAN relaxation in a fixed cell, 3 runs (72 atoms, 3×3×3 k-mesh): from 55 s (8 steps) to 75 s (9 steps) on 16 vCPUs (AMD EPYC), summing to 3.1 min.", "r²SCAN single point, 5 runs (72 atoms): from 56 s (3×3×3 k-mesh, spin-polarised) to 4.4 min (6×6×6 k-mesh) on 16 vCPUs (AMD EPYC), summing to 8.9 min.", "r²SCAN single point, 2 runs (6 atoms): 3 s (324 k-points) and 20 s (2,592 k-points) on 4 vCPUs (AMD EPYC).", "Together these used 3.6 vCPU-hours.", "Its runs, timed or not, include those on the perfect crystal."]}}